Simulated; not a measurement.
{"formula": "CrZrSnO6", "space_group": "P4_2nm", "property": "Mössbauer parameters", "of": {"nucleus": "119Sn"}, "method": {"name": "r²SCAN", "program": "dft", "known_error": "In our tests its isomer shifts missed 27 measured ones by 0.12 mm/s on average, and its splittings were typically a quarter off, and too large for tin(II)."}, "notes": ["The parameters are for atoms at rest. Velocities are for the γ ray of 23.87 keV. They are calculated without the U, on the structure and in the magnetic order that r²SCAN+U gave. The splitting has the sign of eQVzz, for the excited level's tabulated quadrupole moment Q of −132 mb (Stone, IAEA, INDC(NDS)-0833, 2021).", "The hyperfine field rests on the calculated magnetic order, leaves out its orbital and dipolar parts, and isn't given as a value. At Sb in Pd₂MnSb it was 15% too large (Phys. Rev. C 13, OSTI 7362589).", "The isomer shift is against CaSnO₃ or SnO₂, from the density at the nucleus by a straight line that is fitted to the measured shifts of 27 sites. How well it ranks similar crystals hasn't been tested.", "Spin–orbit coupling is left out, which can move the gradients at and beside Sn. In our tests it moved some heavy elements' by next to nothing, and Bi's in Bi₂Se₃ by over half.", "The gradients are those of the magnetic state, whose order, uneven filling of the orbitals or slight distortion can give a site a gradient or an asymmetry that the structure's symmetry forbids.", "The remaining notes are on the crystal's structure and ground state.", "r²SCAN+U can choose the wrong magnetic order, or give one to a crystal that really has none."], "caution": "The crystal's structure or ground state is in some doubt; see the notes after the results.", "structure": {"cell": {"a": 4.687, "c": 9.4}, "sites": [["Cr", "2a", 0, 0, 0], ["Zr", "2a", 0, 0, 0.3301], ["Sn", "2a", 0, 0, 0.6668], ["O", "4c", 0.1878, 0.1878, 0.8427], ["O", "4c", 0.1925, 0.1925, 0.1573], ["O", "4c", 0.2126, 0.2126, 0.5017]], "relaxed_in": "r²SCAN+U (U = 1 eV on Cr)", "starting_structure": "a calculated one from the Alexandria database"}, "values": {"sites": {"Sn": {"isomer_shift_mm_per_s": 0.12, "quadrupole_splitting_mm_per_s": -0.47, "Vzz_1e21_V_per_m2": 5.69, "asymmetry": 0.08, "Vzz_axis": "at right angles to c", "contact_hyperfine_field_T": null}}}, "ground_state": {"method": "r²SCAN+U", "program": "dft", "energy_above_hull_meV_per_atom": 109, "magnetic_order": "antiferromagnetic"}, "notes_on_the_results": {"notes": ["At Sn the calculation gives a contact hyperfine field of size 14.2 T.", "By Löwdin's projections, Sn's valence shell holds 0.82 s and 1.47 p electrons, of which the p orbital along the axis of Vzz holds 0.47 electrons, and the two across it 0.50 each on average. These counts move charge from anions to cations, so they compare only between sites with like neighbours, and to about 0.03 electron. In our tests an imbalance of under 0.2 electron followed the gradient poorly. In a few test crystals an s electron was worth about +3.6 mm/s of shift, and a p electron −0.4.", "The remaining notes are on the crystal's structure and ground state.", "The electrons with a U may settle in several states, and this is the lowest that a search found in this cell.", "In our tests on oxides of tetravalent or pentavalent Cr, so narrow a gap in r²SCAN with a U was typically a quarter of HSE06's. So it may be several times too narrow, though the only one that we could set against measurement was too wide."]}, "run_times": {"this_property": ["r²SCAN single point (36 atoms, 32 k-points, spin-polarised): 1.9 min on 4 vCPUs (AMD EPYC).", "r²SCAN single point, 2 runs (36 atoms, 100 k-points, spin-polarised): 43 to 47 s each on 16 vCPUs (AMD EPYC).", "r²SCAN single point with electric field gradients (36 atoms, 100 k-points, spin-polarised): 46 s on 16 vCPUs (AMD EPYC).", "Together these used 44 vCPU-minutes."]}}